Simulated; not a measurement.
{"formula": "La6ZnGa", "space_group": "I4/mmm", "property": "relaxed structure and formation energy", "method": {"name": "r²SCAN", "program": "dft", "known_error": "On alloys and other crystals with few anions or none in our tests, it missed measured formation enthalpies by 0.05 eV per atom and volumes by 1.5% on average. Its competing phases and elements may have used any of our builds. Put on one zero, their energies agreed within 0.13 meV per atom in nine of ten, but about one magnetic run in fifty ended in another state."}, "notes": ["DFT took every step of the relaxation. No distortion of lower symmetry was looked for, except any that an order of spins or orbitals brings, so the crystal may be unstable against one.", "The hull is built from a list of measured and predicted phases of these elements, in the same method. Most of those were relaxed by a learned potential and then loosely by DFT, which in a few left the potential's cell as it was.", "The states at the Fermi level are averaged over about 0.1 eV.", "A label such as La1 counts that element's sites, in the structure's order.", "The formation energy is relative to double hcp La, hcp Zn and α-Ga.", "Our list of phases has no other structure of this formula, so none was compared.", "r²SCAN can give a metal moments that are too large, or that the real one lacks, and can choose the wrong order."], "caution": "Some of these results are doubtful; see the notes after them.", "structure": {"cell": {"a": 5.456, "c": 17.526}, "sites": [["La", "4e", 0, 0, 0.2513], ["La", "8g", 0, 0.5, 0.0998], ["Zn", "2a", 0, 0, 0], ["Ga", "2b", 0, 0, 0.5]], "relaxed_in": "r²SCAN", "before_relaxation": {"source": "a calculated one from the Alexandria database", "space_group": "I4/mmm", "cell": {"a": 5.346, "c": 17.752}, "sites": [["La", "4e", 0, 0, 0.2521], ["La", "8g", 0, 0.5, 0.1032], ["Zn", "2a", 0, 0, 0], ["Ga", "2b", 0, 0, 0.5]]}}, "values": {"formation_energy_eV_per_atom": -0.27, "energy_above_hull_meV_per_atom": 11, "cohesive_energy_eV_per_atom": 3.76, "band_gap_eV": 0.0, "states_at_fermi_level_per_eV_per_atom": 0.72, "unenhanced_sommerfeld_coefficient_mJ_per_K2_per_mol_of_atoms": 1.69, "density_g_per_cm3": 6.17, "volume_Å3_per_atom": 32.61, "magnetic_order": "antiferromagnetic", "kind_of_order_is_decided_in_this_method": true, "net_moment_μB_per_formula_unit": 0.0, "dimensions_of_bonding": 3, "is_polar": false, "nearest_neighbours_Å": {"La–Ga": 3.24, "La–Zn": 3.24, "La–La": 3.5}, "neighbours": {"La1": "12 La (4 at 3.77, 4 at 3.81 and 4 at 3.86 Å)", "La2": "2 Zn at 3.24 Å, 2 Ga at 3.24 Å and 9 La at 3.50 to 3.86 Å", "Zn": "8 La at 3.24 Å [cube]", "Ga": "8 La at 3.24 Å [cube]"}, "shortest_distances_of_other_pairs_Å": {"Zn–Ga": 3.86}, "lowest_mixture_of_other_formulas": [{"formula": "La3Ga", "space_group": "P2_1/c", "share_of_atoms": 0.5, "formation_energy_eV_per_atom": -0.38, "structure_is_from": "our own calculations"}, {"formula": "La2Zn", "space_group": "I4/mmm", "share_of_atoms": 0.375, "formation_energy_eV_per_atom": -0.242, "structure_is_by_analogy": true}, {"formula": "La", "share_of_atoms": 0.125}], "energy_above_that_mixture_meV_per_atom": 11}, "notes_on_the_results": {"notes": ["Started from a learned potential's guess instead, DFT relaxes the crystal into another form, which isn't clearly lower.", "The relaxed crystal is itself among the listed phases, one from Alexandria."]}, "run_times": {"relaxation_and_ground_state": ["The learned potential PET-MAD, first guess at the structure, which DFT may not use (8 atoms): 16 s on 4 vCPUs (AMD EPYC).", "r²SCAN single point, 21 runs: from 10 s (8 atoms, 147 k-points, light settings) to 78 s (8 atoms, 147 k-points, spin-polarised, light settings) on 4 vCPUs (AMD EPYC), summing to 9.7 min.", "r²SCAN single point, 5 runs (16 atoms, spin-polarised): from 11 s (100 k-points, light settings) to 30 s (128 k-points, light settings) on 16 vCPUs (AMD EPYC), summing to 1.8 min.", "r²SCAN relaxation, 3 runs (spin-polarised): from 17 s (8 atoms, 147 k-points, 7 steps) to 39 s (16 atoms, 100 k-points, 6 steps) on 16 vCPUs (AMD EPYC), summing to 76 s.", "r²SCAN relaxation, 3 runs (8 atoms): from 14 s (147 k-points, 2 steps) to 27 s (147 k-points, 7 steps) on 4 vCPUs (AMD EPYC), summing to 59 s.", "r²SCAN single point with band energies (16 atoms, 243 k-points, bands at 66 k-points, spin-polarised): 47 s on 16 vCPUs (AMD EPYC).", "Together these used 1.7 vCPU-hours."]}}